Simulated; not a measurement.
{"title": "The resistivity that dilute O adds to PdSi", "method": "Plane-wave PAW DFT in our DFT code, at 570 eV with a Fermi–Dirac smearing of 0.1 eV. In a small cell of 64 sites, r²SCAN relaxed each defect from one or more shaken starts with no symmetry, and the lowest end was searched for lower electronic and magnetic states in each functional but LAK, which is run without spin, and only where r²SCAN finds no moment. A moment that gains under 0.01 eV is dropped. That form, and up to two within 0.2 eV of it, were then relaxed with their symmetry held in a large cell of 192 sites at the crystal's own lattice, which chose between them. The resistivity is that of a lone defect in the infinite metal, to all orders in the large cell's self-consistent potential (on 3×3×3 k-points), and is averaged over its equivalent sites and orientations. One at.% is one defect for each 100 of the crystal's atoms. Between the sites, a separate search in that small cell began from the host's own relaxed interstitials, with the guest in the place of a neighbouring host atom. Up to five of its lowest new ends were further starts, and were ranked in the large cell too. One is taken if it's lower by about 0.02 eV or more. PBEsol, RPBE and LAK take the same structure, scaled to their own volume of the crystal. It's the cold, dilute limit, with no phonons, clusters or Kondo effect, and with no spin–orbit coupling unless that is named.", "our tests": "In our r²SCAN tests on about ten symmetric defects in six good metals, a denser mesh or a smearing of 0.04 eV changed the resistivity by at most 2%, and a cell of half the size by at most 4% (or 5% for one very weak scatterer). On 28 impurities' places, about twice as many fresh starts of the same kinds found nothing lower by more than about 0.01 eV, but other kinds of start often did. The functionals' spread is no bound on the error. Every guest between the sites also had a separate search, which began with it in a host atom's place. That found a lower form for about one in twelve, all in compounds, and their records give that form or tell of it. About half of all the guests between the sites also had a wider search in VASP, which led to a form lower than ours for about 4% of them, so some of the rest probably have one too. Where H, B, C, N, O, F, P, S, Cl or Ar stands for a host atom, it was also searched from farther off that site. That found a lower form or pair at about one site in five, as their records say. Other guests had that search only in a few roomy hosts. About 600 of the searched sites also had a wider search in VASP, which led to a still lower form or pair at about 4% of them, so some of the rest probably have one too.", "lab check": "This method passed its lab check on elemental metals. The main method differed from the measured residual resistivities of 67 solutes and vacancies, in 12 elemental metals, by 30% on average, where our limit for passing is 35%. The 6 vacancies were off by a factor of 1.6 on average (5 too high), and the 12 solutes in cobalt by a factor of 1.6 on average (11 too low). The worst was a magnetic solute, too low by a factor of 4.9 in r²SCAN, but within a quarter in three other functionals. The main method differed from 6 less certain values, among them Ru's only two, by a factor of 2.3 on average. We found no measurement for Rh, Ir or a compound.", "host": {"formula": "PdSi", "structure": "MnP type", "space group": "Pnma (62)", "a, b and c in r²SCAN, Å": [5.583, 3.447, 6.136]}, "defects": [{"defect": "O between the sites", "the added resistivity in the dilute limit, in µΩ·cm per at.%, as a mean over directions": {"r²SCAN": 24.3, "PBEsol": 24.1, "RPBE": 25.0, "LAK": 25.0}, "the methods' range, as % of their mean": 4, "that resistivity along each axis, in r²SCAN": {"a": 15.2, "b": 27.1, "c": 30.6}, "that resistivity from the small cell, in r²SCAN": {"relaxed": 24.7}, "the relaxed defect, in r²SCAN": {"nearest atoms' distances from it, Å (and those of their sites in the perfect crystal)": ["1 Si at 1.65 (1.31)", "1 Si at 1.68 (1.55)"], "largest move of a host atom, Å": 0.52, "swelling of the crystal at a fixed number of sites, Å³, from the stress": 12.8, "Bader charge, e": -1.67, "host atoms' median Bader charges, e": {"Si": 0.62, "Pd": -0.62}}, "search": {"starts": 8, "of which ended in this form": 1, "next lowest ends, in r²SCAN": [{"eV higher, in the large cell": 0.15, "nearest atoms": {"Si": 3}, "shortest distance, Å": 1.72}, {"eV higher, in the small cell": 0.39, "nearest atoms": {"Si": 1}, "shortest distance, Å": 1.61}, {"eV higher, in the small cell": 0.9, "nearest atoms": {"Si": 1}, "shortest distance, Å": 1.58}]}}, {"defect": "O bound to a vacancy on the Si site", "the added resistivity in the dilute limit, in µΩ·cm per at.%, as a mean over directions": {"r²SCAN": 36.6, "PBEsol": 36.0, "RPBE": 37.4, "LAK": 37.8}, "the methods' range, as % of their mean": 5, "that resistivity along each axis, in r²SCAN": {"a": 21.9, "b": 38.5, "c": 49.4}, "that resistivity from the small cell, in r²SCAN": {"relaxed": 38.8, "with the host's atoms left on their sites": 30.7}, "the relaxed defect, in r²SCAN": {"nearest atoms' distances from it, Å (and those of their sites in the perfect crystal)": ["2 Si at 1.72 (2.07)"], "largest move of a host atom, Å": 0.39, "distance from the site's middle, Å": 1.0, "swelling of the crystal at a fixed number of sites, Å³, from the stress": 0.5, "Bader charge, e": -1.62, "host atoms' median Bader charges, e": {"Si": 0.62, "Pd": -0.62}}, "search": {"starts": 7, "of which ended in this form": 4, "next lowest ends, in r²SCAN": [{"eV higher, in the small cell": 0.79, "nearest atoms": {"Si": 2}, "shortest distance, Å": 1.68}, {"eV higher, in the small cell": 1.73, "nearest atoms": {"Pd": 3}, "shortest distance, Å": 2.14}]}}, {"defect": "O bound to a vacancy on the Pd site", "the added resistivity in the dilute limit, in µΩ·cm per at.%, as a mean over directions": {"r²SCAN": 25.2, "PBEsol": 25.1, "RPBE": 25.9, "LAK": 25.7}, "the methods' range, as % of their mean": 3, "that resistivity along each axis, in r²SCAN": {"a": 18.4, "b": 28.4, "c": 28.6}, "that resistivity from the small cell, in r²SCAN": {"relaxed": 24.2, "with the host's atoms left on their sites": 21.8}, "the relaxed defect, in r²SCAN": {"nearest atoms' distances from it, Å (and those of their sites in the perfect crystal)": ["1 Si at 1.75 (1.48)", "2 Si at 1.80 (1.95)"], "largest move of a host atom, Å": 0.27, "distance from the site's middle, Å": 1.3, "swelling of the crystal at a fixed number of sites, Å³, from the stress": -1.3, "Bader charge, e": -1.77, "host atoms' median Bader charges, e": {"Si": 0.62, "Pd": -0.62}}, "search": {"starts": 11, "of which ended in this form": 1, "next lowest ends, in r²SCAN": [{"eV higher, in the small cell": 0.59, "nearest atoms": {"Si": 3}, "shortest distance, Å": 1.76}, {"eV higher, in the small cell": 0.63, "nearest atoms": {"Si": 3}, "shortest distance, Å": 1.73}, {"eV higher, in the small cell": 0.84, "nearest atoms": {"Si": 3}, "shortest distance, Å": 1.73}]}}], "where it sits": {"about": "Each place's energy over the lowest one's, in eV, with any host atom that it replaces returned to the crystal. Vibrations are left out, and this doesn't say how much dissolves. The energies depend on the host's chemical potentials, and are given at the two outer bounds, where one of its own point defects costs nothing. A compound that forms a second phase first can stop an eV or more short of either. A functional is left out if those defects lack it, or if in it they would form by themselves. A place that is lowest at both bounds is lowest at any composition, and otherwise these don't settle it.", "at the bound that is rich in Pd": {"between the sites": {"r²SCAN": 0.72, "PBEsol": 0.63, "RPBE": 0.67}, "bound to a vacancy on the Si site": {"r²SCAN": 0.0, "PBEsol": 0.0, "RPBE": 0.0}, "bound to a vacancy on the Pd site": {"r²SCAN": 0.35, "PBEsol": 0.23, "RPBE": 0.33}}, "at the bound that is rich in Si": {"between the sites": {"r²SCAN": 1.88, "PBEsol": 2.01, "RPBE": 1.69}, "bound to a vacancy on the Si site": {"r²SCAN": 2.68, "PBEsol": 2.97, "RPBE": 2.37}, "bound to a vacancy on the Pd site": {"r²SCAN": 0.0, "PBEsol": 0.0, "RPBE": 0.0}}, "halfway between those": {"between the sites": {"r²SCAN": 1.13, "PBEsol": 1.21, "RPBE": 1.01}, "bound to a vacancy on the Si site": {"r²SCAN": 1.16, "PBEsol": 1.37, "RPBE": 1.02}, "bound to a vacancy on the Pd site": {"r²SCAN": 0.0, "PBEsol": 0.0, "RPBE": 0.0}}}, "series": ["The resistivity of O between the sites in conductors for wiring", "The resistivity of foreign atoms between the sites of PdSi", "The resistivity of O in place of an atom in conductors for wiring", "The resistivity of foreign atoms on the Si site of PdSi", "The resistivity of foreign atoms on the Pd site of PdSi"], "structures, in r²SCAN": {"crystal": {"primitive vectors, Å": [[0.0, -3.4474, 0.0], [-5.5831, 0.0, 0.0], [0.0, 0.0, -6.136]], "atoms, Å": ["Si -4.6011 -2.5855 -2.626", "Si -0.982 -0.8618 -3.51", "Si -1.8096 -2.5855 -0.442", "Si -3.7735 -0.8618 -5.6939", "Pd -5.5667 -2.5855 -4.9632", "Pd -0.0164 -0.8618 -1.1728", "Pd -2.7752 -2.5855 -4.2407", "Pd -2.8079 -0.8618 -1.8952"], "supercell, in primitive vectors": [[-3, 2, 0], [-3, -2, 0], [-3, 0, 2]]}, "O between the sites": {"place in the crystal, Å": [-2.884, 3.544, -5.767], "nearest atoms, from there": ["O 0 0 0", "Si -0.857 -1.393 -0.217", "Si 1.187 0.663 -0.987", "Pd 0.177 1.108 1.829", "Si -0.964 2.556 0.153", "Pd 0.084 -1.119 -2.509", "Pd -2.769 0.838 0.829", "Si 1.861 -0.902 2.267", "Si 1.113 -2.745 -0.875", "Pd 2.928 0.781 0.791", "Pd 0.115 -2.801 1.542", "Pd 0.088 2.444 -2.208", "Pd -2.749 -0.986 -1.589", "Pd 2.876 -0.969 -1.562", "Si -1.699 0.743 -2.991", "Si -1.742 0.777 3.142", "Pd -2.677 -2.617 0.813", "Si 1.977 2.56 2.305", "Pd -2.706 2.48 -1.535", "Pd 0.065 -0.938 3.876", "Pd 2.889 -2.649 0.805", "Pd 2.868 2.53 -1.534", "Si -3.668 -0.907 2.26", "Si 1.067 4.215 -0.792", "Si -1.738 -2.728 -3.072", "Si -1.687 -2.67 3.152", "Si 1.959 -0.979 -3.935"]}, "O bound to a vacancy on the Si site": {"place in the crystal, Å": [-4.601, -2.586, -2.626], "nearest atoms, from there": ["O -0.929 0 -0.379", "Si -1.817 1.437 -0.722", "Si -1.817 -1.437 -0.722", "Pd 1.916 0 -1.701", "Pd 1.81 -1.777 0.766", "Pd 1.81 1.777 0.766", "Pd -1.081 1.845 1.639", "Pd -1.081 -1.845 1.639", "Pd -0.916 0 -2.726", "Si -0.029 -3.311 0.009", "Si -0.029 3.311 0.009", "Si 2.739 0 2.132", "Si -2.763 0 2.237", "Si 0.83 1.702 3.06", "Si 0.83 -1.702 3.06", "Si 0.836 -1.674 -3.121", "Si 0.836 1.674 -3.121", "Pd -0.957 0 3.854", "Si 3.607 -1.688 -0.876", "Si 3.607 1.688 -0.876", "Pd -0.978 -3.245 -2.305", "Pd -0.978 3.245 -2.305", "Pd -3.781 0 -1.633", "Pd 1.813 -3.377 -1.617", "Pd 1.813 3.377 -1.617", "Pd -3.777 1.689 0.736", "Pd -3.777 -1.689 0.736"]}, "O bound to a vacancy on the Pd site": {"place in the crystal, Å": [-5.567, -2.586, -4.963], "nearest atoms, from there": ["O -0.089 0 1.3", "Si -1.036 1.533 1.379", "Si -1.036 -1.533 1.379", "Si -1.763 0 -1.528", "Si 1.808 -1.681 -0.719", "Si 1.808 1.681 -0.719", "Si 1.172 0 2.509", "Pd -0.028 -1.627 -2.337", "Pd -0.028 1.627 -2.337", "Pd 2.881 0 0.709", "Pd -2.902 0 0.664", "Pd -0.01 -3.264 0.011", "Pd -0.01 3.264 0.011", "Si 0.991 0 -3.815", "Si 3.786 0 -1.619", "Si -1.815 -3.393 -1.619", "Si -1.815 3.393 -1.619", "Pd -0.007 1.738 3.816", "Pd -0.007 -1.738 3.816", "Si 0.937 -3.413 2.31", "Si 0.937 3.413 2.31", "Si -3.826 1.748 -0.756", "Si -3.826 -1.748 -0.756", "Pd -2.795 1.698 3.042", "Pd -2.795 -1.698 3.042", "Pd 2.77 1.718 -3.069", "Pd 2.77 -1.718 -3.069"]}}, "run_times": ["r²SCAN relaxation of the perfect crystal in our DFT code (8 atoms): 34 s on 8 vCPUs (AMD EPYC).", "r²SCAN relaxations from several starts, without symmetry, in our DFT code, 4 runs (64 to 65 atoms): 515 to 3,742 s each on 16 vCPUs (AMD EPYC, Intel Xeon 6975P-C).", "r²SCAN relaxation in our DFT code, 3 runs (192 to 193 atoms): 390 to 826 s each on 16 vCPUs (AMD EPYC, Intel Xeon).", "r²SCAN relaxation in our DFT code, in which at least one calculation stopped for want of memory: 1,070 s on 16 vCPUs (Intel Xeon 6975P-C).", "r²SCAN relaxation in our DFT code (193 atoms): 34 s on one H100.", "r²SCAN search for lower electronic states in our DFT code, 3 runs (64 to 65 atoms): 319 to 743 s each on 16 vCPUs (AMD EPYC, Intel Xeon 6975P-C).", "PBEsol stresses of the perfect crystal, for its volume, in our DFT code (8 atoms): 67 s on 8 vCPUs (Intel Xeon).", "PBEsol search for lower electronic states in our DFT code, 3 runs (64 to 65 atoms): 246 to 398 s each on 16 vCPUs (AMD EPYC 9755, Intel Xeon, Intel Xeon 6975P-C).", "RPBE stresses of the perfect crystal, for its volume, in our DFT code (8 atoms): 67 s on 8 vCPUs (Intel Xeon).", "RPBE search for lower electronic states in our DFT code, 3 runs (64 to 65 atoms): 241 to 358 s each on 16 vCPUs (Intel Xeon, Intel Xeon 6975P-C).", "r²SCAN residual resistivity in our DFT code, 8 runs (64 to 193 atoms): 96 to 888 s each on 16 vCPUs (AMD EPYC, Intel Xeon).", "PBEsol residual resistivity in our DFT code, in which at least one calculation stopped for want of memory: 502 s on 16 vCPUs (AMD EPYC).", "PBEsol residual resistivity in our DFT code (193 atoms): 29 s on one H100.", "RPBE residual resistivity in our DFT code, in which at least one calculation stopped for want of memory: 314 s on 16 vCPUs (AMD EPYC).", "RPBE residual resistivity in our DFT code (193 atoms): 26 s on one H100.", "LAK stresses of the perfect crystal, for its volume, in our DFT code (8 atoms): 85 s on 8 vCPUs (AMD EPYC).", "LAK residual resistivity in our DFT code, in which at least one calculation stopped for want of memory, 3 runs: 418 to 702 s each on 16 vCPUs (AMD EPYC, AMD EPYC 9755).", "LAK residual resistivity in our DFT code, 3 runs (192 to 193 atoms): 26 to 33 s each on one H100.", "r²SCAN single point on the perfect supercell in our DFT code, 2 runs (64 to 192 atoms): 23 to 65 s each on 16 vCPUs (AMD EPYC).", "PBEsol single point on the perfect supercell in our DFT code (192 atoms): 40 s on 16 vCPUs (AMD EPYC).", "RPBE single point on the perfect supercell in our DFT code (192 atoms): 39 s on 16 vCPUs (AMD EPYC).", "r²SCAN stresses of the perfect crystal, for its volume, in our DFT code (8 atoms): 58 s on 8 vCPUs (AMD EPYC).", "PBEsol residual resistivity in our DFT code, 2 runs (192 atoms): 302 to 390 s each on 16 vCPUs (AMD EPYC).", "RPBE residual resistivity in our DFT code, 2 runs (192 atoms): 642 to 776 s each on 16 vCPUs (AMD EPYC 9755, Intel Xeon)."]}